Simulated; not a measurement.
{"formula": "Bi2Cu2ZrO4Se2", "space_group": "I4/mmm", "property": "relaxed structure and formation energy", "method": {"name": "r²SCAN", "program": "dft", "known_error": "On oxides and halides in our tests, it missed measured formation enthalpies by 0.07 eV per atom and volumes by 1% on average. Its competing phases and elements may have used any of our builds. Put on one zero, their energies agreed within 0.13 meV per atom in nine of ten, but about one magnetic run in fifty ended in another state."}, "notes": ["A learned potential took the relaxation's first steps, and DFT finished it. No distortion of lower symmetry was looked for, except any that an order of spins or orbitals brings, so the crystal may be unstable against one.", "The values with spin–orbit coupling rest on a further run, with no atom moved. All the others leave it out. In our tests on four compounds of Pb, formation energies lay 0.12 eV per atom below measured enthalpies on average without the coupling, and 0.03 below with it.", "The hull is built from a list of measured and predicted phases of these elements, in the same method. Most of those were relaxed by a learned potential and then loosely by DFT, which in a few left the potential's cell as it was.", "In our tests the cohesive energies of 22 transition metals missed by 0.4 eV per atom on average, and a compound carries its elements' errors in proportion.", "Without spin–orbit coupling, which lowers free atoms of Tl, Pb, Bi and Po, the cohesive energy is too high.", "Our list of phases has no other structure of this formula, so none was compared.", "r²SCAN binds monovalent Cu in oxides too weakly against divalent Cu and the metal, by about 0.1 eV for each Cu atom in our test against measurement. So it makes Cu₂O unstable against CuO and Cu, though the real one is stable.", "Its two gaps alone don't show whether spin–orbit coupling has inverted the bands.", "r²SCAN puts Cu's and Ag's filled d levels too high, so such a compound's gap is typically 0.8 to 1.5 eV too narrow, and can close.", "With spin–orbit coupling a gap in r²SCAN is usually too narrow, unless the bands are inverted, so it needn't be nearer the real one than the gap without."], "caution": "Some of these results are doubtful; see the notes after them.", "structure": {"cell": {"a": 3.771, "c": 23.832}, "sites": [["Bi", "4e", 0, 0, 0.3927], ["Cu", "4d", 0, 0.5, 0.25], ["Zr", "2a", 0, 0, 0], ["O", "8g", 0, 0.5, 0.0522], ["Se", "4e", 0, 0, 0.1815]], "relaxed_in": "r²SCAN", "before_relaxation": {"source": "a calculated one from the Alexandria database", "space_group": "I4/mmm", "cell": {"a": 3.806, "c": 23.988}, "sites": [["Bi", "4e", 0, 0, 0.3922], ["Cu", "4d", 0, 0.5, 0.25], ["Zr", "2a", 0, 0, 0], ["O", "8g", 0, 0.5, 0.0524], ["Se", "4e", 0, 0, 0.1812]]}}, "values": {"formation_energy_eV_per_atom": -1.494, "energy_above_hull_meV_per_atom": 52, "cohesive_energy_eV_per_atom": 4.63, "band_gap_eV": 0.6, "gap_is_direct": false, "least_direct_gap_eV": 0.88, "density_g_per_cm3": 8.41, "volume_Å3_per_atom": 15.41, "magnetic_order": "none", "formation_energy_with_spin_orbit_eV_per_atom": -1.416, "band_gap_with_spin_orbit_eV": 0.34, "least_direct_gap_with_spin_orbit_eV": 0.5, "dimensions_of_bonding": 3, "is_polar": false, "nearest_neighbours_Å": {"Zr–O": 2.26, "Bi–O": 2.3, "Cu–Se": 2.49}, "neighbours": {"Bi": "4 O at 2.30 Å and 4 Se at 3.20 Å", "Cu": "4 Se at 2.49 Å and 4 Cu at 2.67 Å [CuSe₄ tetrahedron, angles 98 to 115°]", "Zr": "8 O at 2.26 Å [ZrO₈ cube]", "O": "2 Zr at 2.26 Å and 2 Bi at 2.30 Å", "Se": "4 Cu at 2.49 Å and 4 Bi at 3.20 Å"}, "shortest_distances_of_other_pairs_Å": {"Bi–Zr": 3.69, "Bi–Bi": 3.77, "Zr–Zr": 3.77, "Bi–Cu": 3.89}, "lowest_mixture_of_other_formulas": [{"formula": "BiCuOSe", "space_group": "P4/nmm", "share_of_atoms": 0.727, "formation_energy_eV_per_atom": -0.723, "structure_is_from": "the Materials Project"}, {"formula": "ZrO2", "space_group": "P2_1/c", "share_of_atoms": 0.273, "formation_energy_eV_per_atom": -3.742, "structure_is_from": "the Materials Project"}], "energy_above_that_mixture_meV_per_atom": 52}, "notes_on_the_results": {"notes": ["With a gap as narrow as this crystal's, r²SCAN can put the wrong valley lowest, as it does in Ge.", "Through its 4 O and 4 Se, Bi shares faces with 4 Bi, edges with 4 Cu and 4 Zr, and corners with 4 Bi and 8 Cu. Through its 4 Se, Cu shares edges with 4 Bi and 4 Cu, and corners with 8 Bi and 4 Cu (Cu–Se–Cu 98°). Through its 8 O, Zr shares edges with 8 Bi and 4 Zr.", "The formation energy is relative to rhombohedral Bi, fcc Cu, ω-Zr (lower in r²SCAN than its usual form), O₂ molecules and trigonal Se.", "No moments survive from a start with parallel spins.", "The band gap is indirect, from a point near k = (0.18, 0.16, 1) to Γ. The least direct gap lies at Γ. Here k is in the reciprocal axes of the conventional cell."]}, "run_times": {"relaxation_and_ground_state": ["The learned potential PET-MAD, first guess at the structure, which DFT may not use (11 atoms): 12 s on 4 vCPUs (AMD EPYC).", "r²SCAN single point, 3 runs (11 atoms): from 8 s (100 k-points) to 17 s (392 k-points) on 4 vCPUs (Intel Xeon), summing to 39 s.", "r²SCAN relaxation (11 atoms, 128 k-points, 6 steps): 27 s on 4 vCPUs (Intel Xeon).", "r²SCAN relaxation (11 atoms, 256 k-points, 2 steps): 14 s on 16 vCPUs (Intel Xeon).", "r²SCAN single point with band energies, 2 runs (11 atoms, 128 k-points): 11 s (bands at 13 k-points) and 31 s (bands at 92 k-points) on 4 vCPUs (Intel Xeon).", "r²SCAN+SOC single point with band energies, 2 runs (11 atoms, 100 k-points): 9 s (bands at 10 k-points) and 14 s (with a search for the band edges over many further k-points) on 16 vCPUs.", "Together these used 18 vCPU-minutes."]}}